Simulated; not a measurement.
{"formula": "NaBrF6", "space_group": "R-3", "property": "spin–orbit splittings at the band edges", "method": {"name": "r²SCAN with spin–orbit coupling", "program": "dft", "known_error": "In our tests on 11 semiconductors with no atom heavier than tellurium, r²SCAN's split-off energies were typically 5% under the measured ones (in Carrier and Wei, arXiv:cond-mat/0403409), while its gaps are usually too narrow, and its spin splittings have had only one test against measurement (Sakano et al., arXiv:1205.3005)."}, "notes": ["The bands, and so the gap, were made self-consistent with spin–orbit coupling, with no atom moved.", "The crystal has an inversion, which with time reversal keeps every level twofold, so no band's spins are split.", "Coordinates of k are in the reciprocal axes of the conventional cell.", "The remaining notes are on the crystal's structure and ground state.", "The gap of a halide in r²SCAN is typically 25 to 35% too narrow, by our tests."], "values": {"r²SCAN_gap_without_the_coupling_eV": 4.43, "r²SCAN_gap_with_the_coupling_eV": 4.24, "valence_top_at": "near k = (0.27, −0.05, 1.48)", "conduction_bottom_at": "near k = (0.5, −0.02, 0.52)", "valence_spin_splitting_meV": 0, "valence_spin_splitting_coefficient_α_eV_Å": 0, "conduction_split_off_energy_eV": 0.45, "conduction_spin_splitting_meV": 0, "conduction_spin_splitting_coefficient_α_eV_Å": 0}, "structure": {"cell": {"a": 5.222, "c": 14.725}, "sites": [["Na", "3a", 0, 0, 0], ["Br", "3b", 0, 0, 0.5], ["F", "18f", 0.0005, 0.293, 0.574]], "relaxed_in": "r²SCAN", "starting_structure": "a calculated one, made by putting other elements into a structure from the Materials Project or the Crystallography Open Database and relaxing it with the learned potential PET-OMat"}, "ground_state": {"method": "r²SCAN", "program": "dft", "energy_above_hull_meV_per_atom": 0, "magnetic_order": "none"}, "notes_on_the_results": {"notes": ["Without the coupling, the conduction edge at the zone-boundary point k = (0.5, 0, 0.5) has three levels within 293 meV. With it, the second pair of levels there lies 406 meV higher than the first, and the third 580 meV higher. That fits one threefold level which the crystal field has split, with a split-off energy of 448 meV, though the levels' orbitals weren't examined.", "Without the coupling, the valence edge isn't a threefold level that lies clear of the other bands, so it gets no split-off energy."]}, "run_times": {"this_property": ["r²SCAN+SOC single point with band energies (8 atoms, 98 k-points, with a search for the band edges over many further k-points): 8 s on 16 vCPUs (Intel Xeon)."]}}